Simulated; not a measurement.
{"formula": "Mn2Rh3Ge", "space_group": "Cmmm", "property": "relaxed structure and formation energy", "method": {"name": "r²SCAN", "program": "dft", "known_error": "On magnetic metals in our tests, it missed measured formation enthalpies by 0.08 eV per atom and volumes by 2% on average. Its competing phases and elements may have used any of our builds. Put on one zero, their energies agreed within 0.13 meV per atom in nine of ten, but about one magnetic run in fifty ended in another state."}, "notes": ["A learned potential took the relaxation's first steps, and DFT finished it. No distortion of lower symmetry was looked for, except any that an order of spins or orbitals brings, so the crystal may be unstable against one.", "The hull is built from a list of measured and predicted phases of these elements, in the same method. Most of those were relaxed by a learned potential and then loosely by DFT, which in a few left the potential's cell as it was.", "In our tests the cohesive energies of 22 transition metals missed by 0.4 eV per atom on average, and a compound carries its elements' errors in proportion.", "The states at the Fermi level are averaged over about 0.1 eV.", "A label such as Mn1 counts that element's sites, in the structure's order.", "The formation energy is relative to antiferromagnetic δ-Mn (lower in r²SCAN than its usual form), fcc Rh and diamond Ge.", "r²SCAN can give a metal moments that are too large, or that the real one lacks, and can choose the wrong order.", "r²SCAN's large moments on Mn made several metals' volumes over 5% too large in our tests."], "values": {"formation_energy_eV_per_atom": -0.554, "energy_above_hull_meV_per_atom": 21, "cohesive_energy_eV_per_atom": 5.0, "band_gap_eV": 0.0, "states_at_fermi_level_per_eV_per_atom": 0.22, "unenhanced_sommerfeld_coefficient_mJ_per_K2_per_mol_of_atoms": 0.53, "density_g_per_cm3": 9.77, "volume_Å3_per_atom": 13.91, "magnetic_order": "ferromagnetic", "kind_of_order_is_decided_in_this_method": true, "net_moment_μB_per_formula_unit": 9.39, "dimensions_of_bonding": 3, "is_polar": false, "nearest_neighbours_Å": {"Rh–Ge": 2.53, "Mn–Rh": 2.61}, "neighbours": {"Mn1": "8 Rh (4 at 2.63 and 4 at 2.71 Å) and 6 Mn at 3.03 Å", "Mn2": "8 Rh (4 at 2.61 and 4 at 2.63 Å), 4 Ge at 2.96 Å and 2 Mn at 3.03 Å", "Mn3": "8 Rh (2 at 2.63, 2 at 2.64 and 4 at 2.67 Å), 4 Mn at 3.03 Å and 2 Ge at 3.04 Å", "Rh1": "2 Ge at 2.53 Å, 6 Mn (2 at 2.61, 2 at 2.63 and 2 at 2.64 Å) and 6 Rh (1 at 2.99, 4 at 3.07 and 1 at 3.08 Å)", "Rh2": "3 Ge (2 at 2.58 and 1 at 2.62 Å), 5 Mn (2 at 2.63, 2 at 2.67 and 1 at 2.71 Å) and 5 Rh (1 at 2.88, 2 at 2.96 and 2 at 3.07 Å)", "Ge": "8 Rh (2 at 2.53, 4 at 2.58 and 2 at 2.62 Å) and 4 Mn (2 at 2.96 and 2 at 3.04 Å)"}, "shortest_distances_of_other_pairs_Å": {"Ge–Ge": 3.17}, "lowest_mixture_of_other_formulas": [{"formula": "Mn3Rh4Ge", "space_group": "I4/mmm", "share_of_atoms": 0.667, "formation_energy_eV_per_atom": -0.542, "structure_is_from": "Alexandria"}, {"formula": "Rh2MnGe", "space_group": "Fm-3m", "share_of_atoms": 0.333, "formation_energy_eV_per_atom": -0.586, "structure_is_from": "the Materials Project"}], "energy_above_that_mixture_meV_per_atom": 3}, "structure": {"cell": {"a": 4.278, "b": 12.866, "c": 6.068}, "sites": [["Mn", "2a", 0, 0, 0], ["Mn", "2d", 0, 0, 0.5], ["Mn", "4i", 0, 0.3334, 0], ["Rh", "4l", 0, 0.5, 0.2535], ["Rh", "8n", 0, 0.1707, 0.2625], ["Ge", "4j", 0, 0.3411, 0.5]], "relaxed_in": "r²SCAN", "before_relaxation": {"source": "a calculated one from the Alexandria database", "space_group": "Cmmm", "cell": {"a": 4.303, "b": 12.974, "c": 6.08}, "sites": [["Mn", "2a", 0, 0, 0], ["Mn", "2d", 0, 0, 0.5], ["Mn", "4i", 0, 0.3331, 0], ["Rh", "4l", 0, 0.5, 0.2513], ["Rh", "8n", 0, 0.1698, 0.2599], ["Ge", "4j", 0, 0.3408, 0.5]]}}, "notes_on_the_results": {"notes": ["The crystal lies 21 meV per atom above another structure of this formula, one built by analogy with a form of Mg₂Rh₃Ge, in space group P-3m1. That structure has a formation energy of −0.575 eV per atom and 13.8 Å³ per atom, and is listed with 6 atoms in its primitive cell. On its own mesh of k-points, that structure's gap is zero in r²SCAN.", "The relaxed crystal is itself among the listed phases, one from Alexandria.", "Its electrons could fill whole bands, but these overlap the next by at least 1.14 eV."]}, "run_times": {"relaxation_and_ground_state": ["The learned potential PET-OMat, first guess at the structure, which DFT may not use (12 atoms): 9 s on 4 vCPUs (AMD EPYC).", "r²SCAN single point (12 atoms, 72 k-points, spin-polarised): 9 s on 4 vCPUs (AMD EPYC).", "r²SCAN single point, 25 runs (spin-polarised): from 5 s (12 atoms, 270 k-points, light settings) to 95 s (24 atoms, 192 k-points, light settings) on 16 vCPUs, summing to 11 min.", "r²SCAN relaxation, 3 runs (spin-polarised): from 21 s (12 atoms, 216 k-points, 5 steps) to 34 s (24 atoms, 120 k-points, 6 steps) on 16 vCPUs, summing to 85 s.", "r²SCAN single point with band energies (12 atoms, 540 k-points, bands at 238 k-points, spin-polarised): 49 s on 16 vCPUs (Intel Xeon).", "Together these used 3.6 vCPU-hours."]}}